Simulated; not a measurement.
{"formula": "Ag5AuF8", "space_group": "I-4", "property": "spin–orbit splittings at the band edges", "method": {"name": "r²SCAN with spin–orbit coupling", "program": "dft", "known_error": "In our tests on 11 semiconductors with no atom heavier than tellurium, r²SCAN's split-off energies were typically 5% under the measured ones (in Carrier and Wei, arXiv:cond-mat/0403409), while its gaps are usually too narrow, and its spin splittings have had only one test against measurement (Sakano et al., arXiv:1205.3005)."}, "notes": ["The bands, and so the gap, were made self-consistent with spin–orbit coupling, with no atom moved.", "Coordinates of k are in the reciprocal axes of the conventional cell.", "The remaining notes are on the crystal's structure and ground state.", "r²SCAN puts Cu's and Ag's filled d levels too high, so such a compound's gap is typically 1 to 2 eV too narrow, and can close."], "caution": "Some of these results are doubtful; see the notes after them.", "values": {"r²SCAN_gap_without_the_coupling_eV": 0.53, "r²SCAN_gap_with_the_coupling_eV": 0.54, "valence_top_at": "near k = (0.08, 0, 0)", "conduction_bottom_at": "Γ", "valence_spin_splitting_meV": 13, "valence_spin_splitting_coefficient_α_eV_Å": 0.09, "conduction_spin_splitting_meV": 0, "conduction_spin_splitting_coefficient_α_eV_Å": "under 0.05"}, "structure": {"cell": {"a": 7.08, "c": 7.847}, "sites": [["Ag", "2a", 0, 0, 0], ["Ag", "8g", 0.1178, 0.2703, 0.6039], ["Au", "2c", 0, 0.5, 0.25], ["F", "8g", 0.0248, 0.224, 0.2594], ["F", "8g", 0.1128, 0.3146, 0.9223]], "relaxed_in": "r²SCAN", "starting_structure": "a calculated one from the Alexandria database"}, "ground_state": {"method": "r²SCAN", "program": "dft", "energy_above_hull_meV_per_atom": 45, "magnetic_order": "none"}, "notes_on_the_results": {"notes": ["r²SCAN's gap with the coupling, 0.54 eV, is well under HSE06's with spin–orbit coupling, 1.74, which can make the spin splittings many times too large.", "Without the coupling, neither edge is a threefold level that lies clear of the other bands, so no split-off energy is given.", "Spins at the valence edge: the band's two branches lie 13 meV apart. The edge lies 0.074 Å⁻¹ from Γ, where time reversal makes them meet, and 3.4 meV higher than the band there. Near Γ they part by 2αk, with a linear coefficient α of 0.09 eV Å across [0 0 1] and next to nothing along it. The spins turn the opposite way to k as k goes round the point, in Dresselhaus's pattern. Their component along any one axis makes up at most 50% of their squared length, with each direction of k weighted by its splitting squared. Rashba's pattern makes up 0% of the spins' squared length, with the same weights.", "Spins at the conduction edge: the band's two branches lie within 1 meV of each other. Near Γ they have no splitting that is linear in k, or one with a coefficient under 0.05 eV Å. The fit gives about 0.012, which is too small to be resolved here."]}, "run_times": {"this_property": ["r²SCAN+SOC single point with band energies (14 atoms, 72 k-points, with a search for the band edges over many further k-points): 47 s on 16 vCPUs (AMD EPYC)."]}}